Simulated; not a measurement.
{"formula": "BiGa3(BO3)4", "space_group": "R32", "property": "Seebeck coefficient against doping and temperature", "of": {"carriers": "holes"}, "method": {"name": "Boltzmann equation at a constant relaxation time, on r²SCAN's bands with spin–orbit coupling", "program": "The DFT code and BoltzTraP2 26.3.1", "known_error": "In our only tests with gaps over 1 eV in r²SCAN, on three oxides and TiCoSb, whose gaps reach 2.2 eV, it fell short of all 14 measured coefficients, typically by a third."}, "notes": ["BoltzTraP2 interpolated the bands from 143 k-points that symmetry leaves distinct, and misses further points near the edges by about 2 meV.", "Each mass is that of one parabolic band with as many holes and the same conductivity or Seebeck coefficient.", "The values without an axis are for grains of all orientations side by side.", "While one sign of carrier conducts, the coefficient depends on how the relaxation time changes with energy, and not on its length. The second set of values has scattering in proportion to the density of states, which in doped crystals missed measurements by more, nearly always falling short, and sometimes had the wrong sign.", "The highest power factor is sought among the dopings of 10¹⁷ to 10²¹ per cm³ that give the coefficient the carriers' own sign, and leave the Fermi level within 0.5 eV of the gap.", "Doping only moves the Fermi level in the static crystal's bands, which is crude at 10²¹ per cm³. Phonon drag and polarons are left out, and whether the crystal can be so doped or so heated isn't calculated.", "The remaining notes are on the crystal's structure and ground state.", "With spin–orbit coupling a gap in r²SCAN is usually too narrow, so it needn't be nearer the real one than the gap without."], "values": {"net_doping_per_cm3": [1e+18, 1e+19, 1e+20, 1e+21], "seebeck_coefficient_microvolt_per_K": {"300 K": [645, 447, 252, 81], "600 K": [719, 520, 323, 133], "900 K": [756, 558, 359, 164]}, "seebeck_coefficient_with_scattering_by_density_of_states_microvolt_per_K": {"300 K": [602, 405, 216, 57], "600 K": [684, 485, 289, 104], "900 K": [726, 528, 330, 140]}, "seebeck_coefficient_by_axis_microvolt_per_K": {"a": {"300 K": [646, 448, 252, 79], "600 K": [717, 518, 321, 130], "900 K": [753, 554, 356, 161]}, "c": {"300 K": [641, 443, 251, 93], "600 K": [732, 533, 337, 152], "900 K": [773, 575, 377, 183]}}, "conductivity_over_relaxation_time_1e18_per_ohm_m_s": {"300 K": [0.014, 0.14, 1.3, 12], "600 K": [0.012, 0.12, 1.2, 11], "900 K": [0.011, 0.11, 1.1, 9.8]}, "conductivity_over_relaxation_time_by_axis_1e18_per_ohm_m_s": {"a": {"300 K": [0.018, 0.18, 1.8, 16], "600 K": [0.016, 0.16, 1.6, 14], "900 K": [0.014, 0.14, 1.4, 12]}, "c": {"300 K": [0.0055, 0.054, 0.53, 5.0], "600 K": [0.0051, 0.051, 0.51, 4.9], "900 K": [0.0048, 0.048, 0.48, 4.7]}}, "fermi_level_below_the_valence_band_top_eV": {"300 K": [-0.13, -0.07, -0.01, 0.1], "600 K": [-0.32, -0.2, -0.07, 0.08], "900 K": [-0.52, -0.34, -0.16, 0.05]}, "conductivity_mass_in_electron_masses": {"300 K": [2.1, 2.1, 2.1, 2.3], "600 K": [2.3, 2.3, 2.3, 2.5], "900 K": [2.6, 2.6, 2.6, 2.9]}, "seebeck_mass_in_electron_masses": {"300 K": [3.2, 3.2, 3.2, 2.8], "600 K": [2.9, 2.9, 2.8, 2.6], "900 K": [2.5, 2.5, 2.5, 2.3]}, "highest_power_factor_over_relaxation_time_1e10_W_per_m_K2_s": {"300 K": 11, "600 K": 21, "900 K": 27}, "doping_at_that_power_factor_per_cm3": {"300 K": 3e+20, "600 K": 6e+20, "900 K": 8e+20}, "seebeck_coefficient_at_that_power_factor_microvolt_per_K": {"300 K": 157, "600 K": 172, "900 K": 180}, "gap_of_these_bands_eV": 3.54}, "structure": {"cell": {"a": 9.512, "c": 7.479}, "sites": [["Bi", "3a", 0, 0, 0], ["Ga", "9d", 0.5529, 0, 0], ["B", "3b", 0, 0, 0.5], ["B", "9e", 0.4455, 0, 0.5], ["O", "9e", 0.5905, 0, 0.5], ["O", "9e", 0.8545, 0, 0.5], ["O", "18f", 0.0285, 0.2165, 0.1867]], "relaxed_in": "r²SCAN", "starting_structure": "a calculated one from the Alexandria database"}, "ground_state": {"method": "r²SCAN", "program": "dft", "energy_above_hull_meV_per_atom": 8, "magnetic_order": "none"}, "notes_on_the_results": {"notes": ["The bands have a gap of 3.54 eV, against a gap of 4.58 eV without spin–orbit coupling.", "Within 0.3 eV of their top, the valence bands have maxima at a point near k = (0, 1, 0.12) (2 valleys). Here k is in the reciprocal axes of the conventional cell. Valleys with a barrier of under 15 meV between them count as one.", "The remaining notes are on the crystal's structure and ground state.", "Without spin–orbit coupling, a wide gap in r²SCAN of an oxide of Bi is typically within about 10% of the measured edge of absorption."]}, "run_times": {"this_property": ["r²SCAN+SOC single point with band energies, 2 runs (20 atoms, 54 k-points): 21 s (bands at 32 k-points) and 48 s (bands at 143 k-points) on 16 vCPUs (AMD EPYC).", "BoltzTraP2, band interpolation and Boltzmann transport (20 atoms, 14 bands, 143 irreducible k-points): 8 s on 4 vCPUs (Intel Xeon).", "BoltzTraP2, band interpolation and search for valleys (20 atoms, 14 bands, 143 irreducible k-points): 3 s on 4 vCPUs (Intel Xeon).", "Together these used 19 vCPU-minutes."]}}